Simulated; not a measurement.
{"formula": "BaTm2CuO5", "space_group": "Pnma", "property": "orbital make-up of the electronic states", "method": {"name": "r²SCAN+U (U = 3 eV on Cu), with Löwdin's projections of the states", "program": "our DFT code", "known_error": "In our tests on eleven compounds of Cr to Ni, VASP's U, which acts on other orbitals than our DFT code's, gave the d states 1 to 9 points more of the valence edge, in one made the lowest empty state another band's, and moved the d states' centre up by up to 0.4 eV and the anion's p down by up to 0.6 in the five where those were compared, while another choice of orbitals often changes a share by 10 to 60% of itself."}, "notes": ["Our DFT code projects the states on free atoms' orbitals, made orthogonal by Löwdin's method, and our own script averages over energy, so counts and shares are approximate.", "A shell's centre is the mean energy of the middle 80% of its filled states, over all its element's atoms, and its marks are the means around their 10% and 90% points. Its count includes its share of the bonds, so a formally empty shell has one too.", "What a shell has below the lowest energy that is counted, as in the 2s bands of N, O and F, is left out, so its count can be short.", "Energies are from the valence-band top, and states are counted down to −12 eV, or −17 for Ba 5p. A shell may have gaps between its marks, so its centre is a mean and needn't be a level. Weight in a distant band can pull a mark far out, and the centre too.", "The U lowers the filled states of the shell that it acts on and raises the empty ones, so these figures depend on its size.", "The shares of the highest filled and the lowest empty state are means over any states that are degenerate with them. Those within 0.3 eV can differ, since a flatter band nearby can outweigh that state.", "The rest of the states lies in shells that aren't named, such as most elements' outer s, or in no orbital, as between the atoms. Most metals' empty p shells aren't projected on, so their neighbours' counts and shares take in part of that weight.", "The empty d shell of Ba is projected on for the shares, and not for the counts.", "The d shells of Ba and Tm are wide enough to take in part of the neighbours' states, so their weight in the filled states can be too high.", "These states are calculated without spin–orbit coupling, which would split Ba 5p.", "The remaining notes are on the crystal's structure and ground state.", "Tm is calculated as trivalent, with its 4f electrons held in the core, so their moment and levels are left out. Its PAW file is pslibrary's, regenerated with an added f projector that was set by agreement with VASP.", "Tm's empty 4f level may really lie below the conduction band, and narrow the gap.", "In our tests on ten oxides and oxychlorides of divalent Cu, the gap in r²SCAN with a U missed measured ones by 0.4 eV on average, and was from 1.0 too narrow to 0.4 too wide.", "r²SCAN+U can choose the wrong magnetic order, or give one to a crystal that really has none."], "caution": "The crystal's structure or ground state is in some doubt; see the notes after the results.", "structure": {"cell": {"a": 12.016, "b": 5.597, "c": 7.042}, "sites": [["Ba", "4c", 0.0957, 0.25, 0.0706], ["Tm", "4c", 0.212, 0.25, 0.6168], ["Tm", "4c", 0.4261, 0.25, 0.8979], ["Cu", "4c", 0.3398, 0.25, 0.2862], ["O", "4c", 0.3986, 0.25, 0.5855], ["O", "8d", 0.0677, 0.5043, 0.6622], ["O", "8d", 0.2274, 0.0025, 0.3592]], "relaxed_in": "r²SCAN+U (U = 3 eV on Cu)", "starting_structure": "a calculated one from the Materials Project"}, "values": {"filled_shells": {"Ba 5p": {"electrons_per_atom": 5.9, "centre_eV": -10.91, "lower_mark_eV": -11.2, "upper_mark_eV": -9.7}, "Tm 5d": {"electrons_per_atom": 1.3, "centre_eV": -2.79, "lower_mark_eV": -5.0, "upper_mark_eV": -1.1}, "Cu 3d": {"electrons_per_atom": 9.2, "centre_eV": -3.54, "lower_mark_eV": -5.1, "upper_mark_eV": -1.1}, "O 2p": {"electrons_per_atom": 5.1, "centre_eV": -2.01, "lower_mark_eV": -4.2, "upper_mark_eV": -0.5}}, "shares_within_0.3_eV_of_the_valence_band_top_percent": {"O 2p": 76, "Cu 3d": 17, "Tm 5d": 3, "Ba 5d": 1, "the rest": 4}, "shares_within_0.3_eV_of_the_conduction_band_bottom_percent": {"Cu 3d": 59, "O 2p": 33, "Tm 5d": 3, "the rest": 5}, "shares_of_the_highest_filled_state_percent": {"O 2p": 76, "Cu 3d": 18, "Tm 5d": 3, "Ba 5d": 1, "the rest": 3}, "shares_of_the_lowest_empty_state_percent": {"Cu 3d": 60, "O 2p": 29, "Tm 5d": 4, "the rest": 6}}, "ground_state": {"method": "r²SCAN+U", "program": "our DFT code", "energy_above_hull_meV_per_atom": 0, "magnetic_order_without_4f_moments": "antiferromagnetic"}, "notes_on_the_results": {"notes": ["The highest energy at which Ba 5p holds most of the states is −10.50 eV, and the next band begins 4.75 eV above that.", "The remaining notes are on the crystal's structure and ground state.", "The electrons with a U may settle in several states, and this is the lowest that a search found in this cell."]}, "run_times": {"this_property": ["Our DFT code, r²SCAN+U single point with density of states, 2 runs (72 atoms, 3×3×3 k-mesh, 245-point k-mesh for the density of states, spin-polarised): 9.1 to 10 min each on 16 vCPUs (AMD EPYC).", "Of these, the runs added for the analysis of the shells (methods run: r²SCAN+U) used 2.7 vCPU-hours.", "Of these, the runs added for the analysis of the band edges (methods run: r²SCAN+U) used 2.4 vCPU-hours.", "A calculation may also rest on runs that weren't added for it."]}}